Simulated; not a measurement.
{"formula": "C6H7ClCoN2O3", "space_group": "P2_1/c", "property": "refractive index and optical absorption", "method": {"name": "r²SCAN+rVV10 by independent particles, moved to HSE06's gap, without excitons, local fields, phonons or spin–orbit coupling", "program": "dft", "known_error": "We have no test on magnets, and in our tests on 54 other crystals with direct gaps over 1.2 eV, it missed the refractive index measured below the gap by 3% on average."}, "notes": ["The onsets share the error of HSE06's gap. In our tests on 44 magnetic insulators of 3d metals, HSE06 missed the measured gap, mostly an edge of absorption, by 0.7 eV on average, and was usually too wide.", "The remaining notes are on the crystal's structure and ground state.", "Without a U, the gap in r²SCAN+rVV10 of a compound with moments on an open d shell can be several times too narrow.", "r²SCAN+rVV10 can choose the wrong magnetic order, or give one to a crystal that really has none."], "caution": "Some of these results are doubtful; see the notes after them.", "structure": {"cell": {"a": 7.282, "b": 9.943, "c": 12.873, "beta": 120.11}, "sites": [["Co", "4e", 0.1529, 0.2015, 0.2673], ["C", "4e", 0.1574, 0.5943, 0.7942], ["C", "4e", 0.1652, 0.6184, 0.1418], ["C", "4e", 0.2457, 0.6058, 0.4749], ["C", "4e", 0.2678, 0.6977, 0.8902], ["C", "4e", 0.4412, 0.6334, 0.5757], ["C", "4e", 0.468, 0.6747, 0.9877], ["O", "4e", 0.0529, 0.1353, 0.392], ["O", "4e", 0.0376, 0.115, 0.7775], ["O", "4e", 0.2628, 0.0055, 0.2949], ["N", "4e", 0.1567, 0.6919, 0.3827], ["N", "4e", 0.4467, 0.2434, 0.9177], ["H", "4e", 0.123, 0.1849, 0.4689], ["H", "4e", 0.1761, 0.5813, 0.0651], ["H", "4e", 0.1594, 0.5147, 0.4688], ["H", "4e", 0.2319, 0.5432, 0.2125], ["H", "4e", 0.2544, 0.7121, 0.1749], ["H", "4e", 0.4417, 0.0878, 0.5102], ["H", "4e", 0.4939, 0.0673, 0.847], ["Cl", "4e", 0.286, 0.2359, 0.1363]], "relaxed_in": "r²SCAN+rVV10", "starting_structure": "a measured one from the Crystallography Open Database"}, "values": {"refractive_index_at_long_wavelengths": 1.79, "electronic_permittivity": 3.19, "refractive_index_at_589_nm": 1.85, "refractive_index_at_589_nm_by_polarisation": {"at 25° from c": 1.71, "along b": 1.82, "at 55° from a": 2.01}, "birefringence_at_long_wavelengths": 0.233, "birefringence_at_589_nm": 0.294, "abbe_number": 13, "onset_of_direct_absorption_at_1_per_μm_eV": 3.18, "onset_above_band_gap_eV": 0.01, "onset_of_direct_absorption_at_10_per_μm_eV": 3.33, "direct_absorption_at_589_nm_per_μm": 0, "efficiency_of_an_ideal_solar_cell_0.5_μm_thick_by_direct_absorption_percent": 2.9}, "ground_state": {"method": "r²SCAN+rVV10", "program": "dft", "energy_above_hull_meV_per_atom": 227, "magnetic_order": "antiferromagnetic"}, "notes_on_the_results": {"notes": ["Every transition is moved up by 1.66 eV, which makes the least direct gap 3.18 eV, as in HSE06. That is also its band gap, to within 0.02 eV.", "The transition across r²SCAN+rVV10's least direct gap is weak: its Kane energy 2|p|²/m is 0.02 eV, as a mean over polarisations. Several states lie at each end, and the Kane energy is summed over those at one end. The first transition at that point whose mean Kane energy is 1 eV or more lies 2.78 eV higher.", "The polarisations' onsets lie close together: their spread, from where one reaches 1 per μm to where all do, is 0.05 eV.", "Up to 10 eV, the mean ε₂, smoothed by 0.1 eV, has peaks of 2.3 at 3.4 eV, 2.5 at 6.6 eV, 1.5 at 7.8 eV and 1.9 at 8.9 eV.", "Sunlight (AM1.5G) offers 1.1 mA/cm² above the band gap of 3.17 eV, of which a film 500 nm thick on a mirror, with no reflection at its front, absorbs 1.1. With only the radiative loss of a perfect absorber with that gap, a film's efficiency would be 2.9%. That is as uncertain as the absorption near the edge.", "The shift exceeds the gap that it corrects, so the strength of the absorption near the edge is uncertain. Where that absorption is strong, the index is uncertain too, even at long wavelengths. In a magnet one shift for all transitions is crude, and those within an ion's own shell, which colour many such crystals, are missing. Local fields would lower the index and the absorption most for light polarised perpendicular to its layers. In our tests on four layered semiconductors, that index less the one within the layers was 0.2 to 0.6 too high, so a large birefringence may be half the real one, and a small one many times too small or of the wrong sign.", "The remaining notes are on the crystal's structure and ground state.", "Its volume ends 7% smaller than in the measured structure from which it began. The calculation leaves out thermal and zero-point expansion."]}, "run_times": {"this_property": ["HSE06 single point with band energies (160 atoms, 4 k-points, bands at 3 k-points, spin-polarised): 2.9 min on 32 vCPUs (AMD EPYC).", "r²SCAN+rVV10 single point with independent-particle optics (160 atoms, 30 k-points, 759 bands, k·p interpolation between the k-points, spin-polarised): 8.1 min on 16 vCPUs (AMD EPYC).", "r²SCAN+rVV10 single point with independent-particle optics (160 atoms, 30 k-points, 1 k-point for the optics, 246 empty bands, spin-polarised): 8.6 min on 16 vCPUs (AMD EPYC).", "Together these used 6.0 vCPU-hours."]}}